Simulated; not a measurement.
{"formula": "Zr2Si", "space_group": "I4/mcm", "property": "vacancy", "of": {"defect": "Si vacancy", "charge": 0}, "method": {"name": "r²SCAN supercell, relaxed in a fixed cell", "program": "dft", "known_error": "In 25 pure metals the vacancy's energy was 0.3 eV from the measured one on average and up to 1.1 eV off; no alloy or metallic compound was checked, and of magnetic compounds only two oxides, whose O vacancies were 0.3 and 0.9 eV too high."}, "notes": ["It is in a supercell of 48 atoms that repeats every 10.6 Å.", "In the compound the chemical potential of Si is at most its element's, and wherever it is lower, the vacancy costs less by as much."], "values": {"formation_energy_with_its_atom_put_in_its_element_eV": 3.63, "the_same_with_no_atom_moved_eV": 3.69, "element_as": "Si (space group Fd-3m)", "change_of_net_moment_muB": 0.0}, "structure": {"cell": {"a": 6.628, "c": 5.298}, "sites": [["Zr", "8h", 0.1576, 0.6576, 0], ["Si", "4a", 0, 0, 0.25]], "relaxed_in": "r²SCAN", "starting_structure": "a measured one from the Crystallography Open Database"}, "ground_state": {"method": "r²SCAN", "program": "dft", "energy_above_hull_meV_per_atom": 0, "magnetic_order": "none"}, "notes_on_the_results": {"notes": ["Relaxing moves the nearest atoms: 2 Si by 0.06 Å outwards on average; 8 Zr by 0.01 Å inwards on average.", "A learned potential (PET-OMat) gave DFT its first guess, and found no other low minimum by pushing the atoms around this vacancy."]}, "run_times": {"this_property": ["The learned potential PET-OMat, relaxations of a supercell with a vacancy (47 atoms, 1 defect position): 19 s on 16 vCPUs (AMD EPYC).", "r²SCAN relaxation in a fixed cell, 2 runs (3×3×3 k-mesh): 57 s (48 atoms, 3 steps) and 85 s (47 atoms, 4 steps) on 16 vCPUs.", "r²SCAN single point, 4 runs (47 atoms): from 14 s (3×3×3 k-mesh) to 93 s (3×3×3 k-mesh, spin-polarised) on 16 vCPUs (AMD EPYC), summing to 4.0 min.", "r²SCAN single point, 2 runs (6 atoms): 3 s (6×6×6 k-mesh) and 9 s (1,536 k-points) on 4 vCPUs (AMD EPYC).", "Together these used 1.8 vCPU-hours.", "Its runs, timed or not, include those on the perfect crystal, but not any shared ones behind its element's energy."]}}